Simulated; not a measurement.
{"formula": "CaBi2RhO6", "space_group": "P2_1/c", "property": "surface energy and work function", "of": {"face": "(0 1 0)", "termination": "half a plane of O, with O at 0.52 Å, BiO at 1.09 Å, CaRh at 1.50 Å, BiO at 1.91 Å, O at 2.49 Å, 2 O at 3.04 Å and O at 3.59 Å beneath it as cut"}, "method": {"name": "r²SCAN on a slab", "program": "dft", "known_error": "In our r²SCAN tests, work functions were 0.2 eV too low on average and up to 0.7 (37 faces of 16 crystals), and five elements' mean surface energies within 21% of measurement; compounds' are untested."}, "notes": ["The surface stress is rough: in our test on one face of a metal, it went from 0.8 to 1.9 N/m with the mesh and the thickness.", "The moments are sizes, for each element's outermost atoms, however deep those lie. Each is within a sphere whose radius is about 0.4 of its atom's shortest bond, so a change in that bond at the face changes the value by that alone.", "The cut leaves half of one plane on each side, and a face that ends in a whole plane can have very different values.", "The cut breaks 9.0 Bi–O (2.33 to 2.39 Å), 4.5 Ca–O (2.31 Å) and 4.5 Rh–O (1.99 Å) bonds per nm², for the two new faces together.", "The slab is bare and stoichiometric. A learned potential (PET-OMat) chose its cut and starting positions, from which r²SCAN relaxed it. A reconstruction may have been missed, and no other thickness was tried.", "The values leave out spin–orbit coupling.", "The remaining notes are on the crystal's structure and ground state.", "Without a U, r²SCAN can turn an insulating oxide or halide with moments into a metal.", "The magnetic orders were compared without spin–orbit coupling, which is strong on Rh, and can change which is lowest.", "r²SCAN can give a metal moments that are too large, or that the real one lacks, and can choose the wrong order."], "caution": "Some of these results are doubtful; see the notes after them.", "values": {"surface_energy_J_per_m2": 0.81, "work_function_eV": null, "tensile_surface_stress_averaged_over_directions_N_per_m": 0.7, "outer_atoms_move_out_from_slab_middle_A": {"O": -0.94}, "moment_within_spheres_of_topmost_atoms_μB": {"Rh": 0.0}, "their_moment_within_spheres_in_the_crystal_μB": {"Rh": 0.44}}, "structure": {"cell": {"a": 5.494, "b": 6.149, "c": 9.741, "beta": 123.62}, "sites": [["Ca", "2a", 0, 0, 0], ["Bi", "4e", 0.2284, 0.0632, 0.7204], ["Rh", "2d", 0.5, 0, 0.5], ["O", "4e", 0.159, 0.07, 0.2719], ["O", "4e", 0.1992, 0.6607, 0.0207], ["O", "4e", 0.3921, 0.2444, 0.0805]], "relaxed_in": "r²SCAN", "starting_structure": "a calculated one from the Alexandria database", "slab": {"atoms": 40, "thickness_A": 12.3, "surface_cell": {"a": 5.49, "b": 8.11, "gamma": 90.7}}}, "ground_state": {"method": "r²SCAN", "program": "dft", "energy_above_hull_meV_per_atom": 40, "magnetic_order": "ferromagnetic"}, "notes_on_the_results": {"notes": ["The crystal has next to no gap, but the slab has one of 0.44 eV, and its Fermi level is taken at the middle of that. So its levels are unreliable, and aren't given as values.", "By its gap, even the slab's middle seems to have lost the crystal's carriers. So the surface energy and stress may depend on the slab's thickness, and needn't be a thick crystal's.", "Relaxing moves O atoms by up to 1.1 Å, so the values are of a face that has rearranged, and may no longer end as it was cut.", "The slab loses the crystal's weak moments, of up to 0.44 μB, so its energy is counted from the crystal without them. A run can lose moments even where they would lower its energy, so a slab with moments may be lower.", "Another cut of this face gives 0.86 J/m²."]}, "run_times": {"this_property": ["The learned potential PET-OMat, first guess at the structure, which DFT may not use (20 atoms): 14 s on 4 vCPUs (AMD EPYC).", "The learned potential PET-OMat, screening and relaxations of candidate slabs, 3 runs (at most 96 atoms): from 64 s (1 face) to 6.8 min (14 faces) on 16 vCPUs, summing to 9.8 min.", "r²SCAN relaxation in a fixed cell, 6 runs (spin-polarised, cell with vacuum): from 1.9 min (40 atoms, 30 k-points, 7 steps) to 11 min (40 atoms, 35 k-points, 13 steps) on 16 vCPUs, summing to 32 min.", "r²SCAN single point, 10 runs: from 33 s (20 atoms, 770 k-points) to 8.1 min (80 atoms, 50 k-points, spin-polarised, cell with vacuum) on 16 vCPUs, summing to 35 min.", "r²SCAN single point with band energies (40 atoms, 70 k-points, bands at 29 k-points, cell with vacuum): 2.2 min on 16 vCPUs (AMD EPYC).", "Together these used 21 vCPU-hours.", "These runs were for 5 cuts of its faces together."]}}